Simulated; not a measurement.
{"film": "amorphous Ga–Zn oxide (Ga:Zn = 5:1)", "defect": "one H in an oxygen vacancy", "method": "Plane-wave PAW DFT in VASP 6.6.1, with the potentials In_d, Ga_d_GW, Zn, O and H, at 450 eV, in a periodic amorphous cell of about 72 metal atoms, made self-consistent at the one k-point (¼, ¼, ¼). Each run begins with a rough one in PBEsol, which in a charged cell gives a BRMIX warning, as it starts from neutral atoms. Every run is a single point at a structure that r²SCAN relaxed in our DFT code, in a cell that a learned potential had quenched. A defect's structure is a minimum from a search about one site. It needn't be the lowest there, nor its charge the stable one. The cell has one defect for about 100 O, and a uniform background cancels any charge. Its O are matched to the perfect film's by the least movement, which also names any vacant site, and a distance from the defect is from the nearest of that site and its H. r²SCAN and LAK are meta-GGAs, and HSE06 is a screened hybrid. A shift is a core electron's binding energy, as XPS sees it, less its element's mean in the perfect cell. An initial-state shift has no hole, and is that of the depth of r²SCAN's 1s level, for the metals too. A shift with the hole comes from the cost in total energy of taking an electron from one atom's O 1s, In 3d, Ga 2p or Zn 2p shell and out of the cell, while the valence electrons relax, without spin, and the atoms and the other core electrons are held. That cost less the 1s level's depth is set against its mean over eight O, or two atoms of that metal, drawn at random from the perfect cell, and the difference is added to the initial-state shift. A defect's cell is aligned with the perfect one on the levels of the half of the atoms that lie furthest from the defect. The atoms described are any hydroxyl's O, the nearest metal to any H on metal and, where electrons are trapped, the nearby metal or pair of metals whose spheres gain most s electrons in r²SCAN. Beside an H, those must also match the metals that hold the electrons in our DFT code. If that leaves no O or no metal, the most changed one is added, which is that within 4 Å whose 1s level the defect moves most, up or down. In, Ga and Zn count as bonded to O within 2.65, 2.35 and 2.5 Å, and to H within 2.45, 2.2 and 2.25, and H to O within 1.3.", "film's_making": "The film is modelled by 8 cubic, periodic and stoichiometric cells of 174 atoms, with no surface and no hydrogen of their own. A learned potential cooled each from a melt, at 10 K/ps from 1,900 to 700 K, at no pressure. r²SCAN relaxed the cells to zero pressure, though a cube keeps a shear stress of about 1 GPa, and aged them: it put a vacancy (neutral, and +2) or a proton at each O, or a hydride beside each metal atom, relaxed, undid that and relaxed again, and kept any form that was over 0.04 eV lower with no O–O or metal–metal bond. A wider search can still find lower ones. A sputtered or ALD film isn't made so, and its structure may differ.", "known_errors": "An initial-state shift can have the wrong sign beside a defect: in our first 450 or so defects, r²SCAN's hole added 0.4 to 1.0 eV at a hydroxyl, and took 0.3 to 1.0 eV from a metal with trapped electrons, 0.2 ± 0.1 from a hydride's metal and 0.1 ± 0.2 from an O beside a vacancy. Beside a charged defect that was alone, with no free carriers, the shifts would be roughly 0.2 eV higher for each positive charge and lower for each negative one, which can be 100% of them, and that isn't added. The few drawn atoms leave the zero of the shifts with a hole unsure by about 0.04 eV, or 8% of a shift of 0.5 eV. In five defects' cells, a cutoff of 600 eV or four k-points moved r²SCAN's shifts by at most 0.01 eV, or 2% of their mean size. Between gases, such shifts were within about 5% of those of PySCF with all electrons, though each metal had only two or three gases. No larger cell was tried, and no second code has repeated a film.", "lab_check": "Against hydroxyls' measured O 1s shifts in eight crystalline hydroxides and oxyhydroxides, r²SCAN's were 14% (0.16 eV) off on average, mostly too small, which passes our bar of 25%. LAK's and HSE06's were 12% off. In amorphous InGaZnO₄, ZnGa₂O₄ and ZnAl₂O₄, seven separations of O 1s from a metal's line, less the same in that metal's own oxide, were 92% (0.23 eV) off in r²SCAN, which misses that bar, though the sources themselves scatter by 0.1 to 0.3 eV. The shifts of metal–metal bonds in GaSe and InSe had the right sign and were 33% too small, but are too few for a test. No shift at a vacancy or a hydride was checked.", "series": "XPS shifts: single H atoms in oxygen vacancies in amorphous Ga–Zn oxide (Ga:Zn = 5:1)", "cell": {"name": "cell 5, site 133", "atoms_with_no_defect": "Ga60 Zn12 O102", "side_Å": 12.83, "film's_density_g/cm³": 5.2}, "charge": "−1", "hydrogen_is": "H on metal", "metals_about_the_vacant_site_in_the_perfect_film": "Ga2Zn", "atoms_within_4_Å_of_the_defect_or_described_below,_by_their_numbers_in_this_cell,_xyz_in_Å": "the vacant site: -0.67 -1.79 1.49; H 173: 0.00 0.00 0.00; Ga 56: -1.23 -0.55 2.17; Ga 11: -1.41 -0.39 -0.59; Zn 69: -1.42 -3.12 2.17; Ga 4: 0.26 -2.96 -0.03; O 97: -1.26 -2.27 -0.81; O 159: 0.86 -0.45 3.07; O 90: 2.33 0.93 0.67; O 91: -0.60 1.45 2.07; O 116: 0.03 -4.30 1.18; O 86: -1.27 0.32 -2.29; O 96: 1.87 -2.16 0.63; O 111: -2.68 0.08 0.68; Ga 17: 1.24 1.18 2.21; Ga 43: 2.04 -1.70 2.45; Ga 13: 0.46 0.04 -2.90; O 172: 1.42 -1.41 -2.23; O 162: -2.25 -0.52 3.78; O 150: 1.86 1.14 -2.35; O 155: -1.22 -3.85 3.95; Ga 35: 2.36 2.09 -0.83; O 121: -3.20 -3.89 1.71; O 123: 1.75 -3.17 3.48; O 151: -1.78 3.35 -0.02; Ga 49: -1.23 3.15 1.73; Ga 36: 0.42 -3.64 4.67; O 119: 1.19 3.63 -0.72; Ga 12: 3.12 -0.36 -2.32; Zn 68: 2.03 -4.58 2.10", "about_this_form": ["A wider search in r²SCAN has since found a lower form at this site and charge.", "Its H is bonded as at charge +1, and metals nearby trap the two further electrons. Except in Ga-rich films with no In, such forms nearly always lie over their site's form at +1 in HSE06, even with the Fermi level at the conduction edge."], "atoms": [{"line": "O 1s of atom 111", "is": "the most changed O within 4 Å", "neighbours_(and_how_many_O_each_metal_has)": "Ga at 1.86 Å (3 O), Ga at 1.87 Å (4 O), Ga at 2.18 Å (4 O)", "from_the_defect_Å": 2.77, "in_the_perfect_film": "Ga at 1.88 Å (4 O), Ga at 1.95 Å (4 O), Ga at 1.96 Å (4 O)", "moved_from_there_Å": 0.12, "initial-state_shift_in_r²SCAN_eV": -0.22, "of_which_the_change_from_the_perfect_film_eV": -0.91, "shift_with_the_hole_eV": {"r²SCAN": -0.53, "LAK": -0.52, "HSE06": -0.56}}, {"line": "Ga 2p of atom 11", "is": "the nearest metal to an H on metal", "neighbours": "O at 1.84, 1.86 and 1.89 Å; H at 1.58 Å; nearest metal Ga at 2.77 Å", "from_the_defect_Å": 1.58, "in_the_perfect_film": "O at 1.81, 1.85, 1.88 and 1.92 Å; nearest metal Ga at 3.06 Å", "moved_from_there_Å": 1.05, "initial-state_shift_in_r²SCAN_eV": -0.36, "of_which_the_change_from_the_perfect_film_eV": -0.62, "shift_with_the_hole_eV": {"r²SCAN": -0.54, "LAK": -0.6, "HSE06": -0.58}}, {"line": "Ga 2p of atom 56", "is": "a metal with a share of the trapped electrons", "neighbours": "O at 1.91, 2.09, 2.18 and 2.27 Å; nearest metal Zn at 2.58 Å", "from_the_defect_Å": 1.52, "in_the_perfect_film": "O at 1.81, 1.88, 1.89 and 1.96 Å; nearest metal Ga at 3.03 Å", "moved_from_there_Å": 0.45, "s_electrons_gained_in_r²SCAN": 0.17, "initial-state_shift_in_r²SCAN_eV": 0.1, "of_which_the_change_from_the_perfect_film_eV": -0.28, "shift_with_the_hole_eV": {"r²SCAN": -0.43, "LAK": -0.42, "HSE06": -0.47}}, {"line": "Zn 2p of atom 69", "is": "a metal with a share of the trapped electrons", "neighbours": "O at 1.93, 2.00 and 2.12 Å; nearest metal Ga at 2.58 Å", "from_the_defect_Å": 1.67, "in_the_perfect_film": "O at 1.89, 1.96, 2.02 and 2.02 Å; nearest metal Ga at 2.75 Å", "moved_from_there_Å": 0.41, "s_electrons_gained_in_r²SCAN": 0.06, "initial-state_shift_in_r²SCAN_eV": 0.26, "of_which_the_change_from_the_perfect_film_eV": 0.65, "shift_with_the_hole_eV": {"r²SCAN": -0.45, "LAK": -0.52, "HSE06": -0.51}}], "other_atoms_within_4_Å": {"columns": "the atom (and its neighbours), its distance from the defect in Å, its initial-state shift in r²SCAN, and the change in that from the perfect film, in eV", "rows": ["Ga 4 (4 O, was 5 O) 2.13 0.44 0.45", "O 97 (Ga2Zn) 2.42 -0.10 0.14", "O 159 (Ga3Zn, was Ga2Zn) 2.57 0.35 0.35", "O 90 (Ga3) 2.60 0.18 -0.02", "O 91 (Ga3) 2.60 -0.07 -0.68", "O 116 (Ga2Zn2) 2.63 -0.31 0.29", "O 86 (Ga3) 2.64 -0.21 -0.19", "O 96 (Ga3) 2.71 0.72 0.41", "Ga 17 (4 O) 2.80 -0.29 0.01", "Ga 43 (4 O) 2.88 0.27 0.24", "Ga 13 (4 O) 2.94 -0.07 -0.05", "O 172 (Ga3) 3.00 -0.02 0.09", "O 162 (Ga3) 3.06 0.23 -0.43", "O 150 (Ga3) 3.20 0.12 -0.01", "O 155 (GaZn2) 3.26 -0.73 -0.12", "Ga 35 (5 O) 3.26 0.15 0.06", "O 121 (Ga2Zn) 3.29 -0.18 -0.02", "O 123 (Ga2Zn) 3.43 0.03 0.12", "O 151 (Ga2Zn) 3.80 -0.26 -0.10", "Ga 49 (4 O) 3.80 -0.10 -0.16", "Ga 36 (4 O) 3.84 -0.24 0.03", "O 119 (Ga3) 3.89 0.16 0.01", "Ga 12 (5 O) 3.91 0.03 0.06", "Zn 68 (4 O) 3.93 0.46 0.11"]}, "initial-state_shifts_in_r²SCAN_of_the_cell's_101_O": {"mean_change_from_the_perfect_film_of_the_16_within_4_Å_eV": -0.07, "greatest_eV": {"here": 0.96, "at_the_same_sites_in_the_perfect_film": 0.77}, "number_over_+0.8_eV": {"here": 2, "at_the_same_sites_in_the_perfect_film": 0}}, "rough_addition_to_the_shifts_beside_the_defect_if_it_were_alone,_with_no_background_or_free_carriers,_as_a_point_charge_in_the_film's_calculated_static_permittivity_eV": -0.24, "mean_seconds_for_one_hole_on_16_vCPUs,_with_the_last_two_starting_from_r²SCAN's_orbitals": {"the start in PBEsol": 302, "r²SCAN": 410, "LAK": 436, "HSE06": 3787}, "run_times": ["r²SCAN ground state, with core levels and field gradients, in VASP, 2 runs (174 atoms): 496 to 825 s each on 16 vCPUs (AMD EPYC, Intel Xeon).", "single points with a core hole in r²SCAN, then LAK, then HSE06, in VASP, 4 runs (174 atoms): 4,568 to 5,276 s each on 16 vCPUs (AMD EPYC).", "LAK ground state, with core levels and field gradients, in VASP (174 atoms): 584 s on 16 vCPUs (Intel Xeon).", "HSE06 ground state, with core levels and field gradients, in VASP (174 atoms): 4,176 s on 16 vCPUs (AMD EPYC)."]}